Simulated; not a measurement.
{"formula": "Ca2RhPd3Sn4", "space_group": "P-4m2", "property": "electric field gradients and quadrupole couplings", "method": {"name": "r²SCAN", "program": "our DFT code", "known_error": "In our tests on 74 crystals, 83 quadrupole couplings of various elements lay typically 10% from the measured ones, and within 25% four times in five, though small ones can be far off."}, "notes": ["The gradients are for atoms at rest. Vzz is the tensor's principal value of largest size. A coupling is the size of eQVzz/h, for the isotope's tabulated quadrupole moment Q (Stone, IAEA, INDC(NDS)-0833, 2021). A site's number counts its element's sites in the structure's order.", "Spin–orbit coupling is left out, which can move the gradients at and beside Sn. In our tests it moved some heavy elements' by next to nothing, and Bi's in Bi₂Se₃ by over half."], "caution": "Some of these results are doubtful; see the notes after them.", "values": {"sites": {"Ca": {"Vzz_1e21_V_per_m2": 0.69, "asymmetry": 0.32, "Vzz_axis": "along c", "isotope": "43Ca", "quadrupole_coupling_size_MHz": 0.683, "highest_NQR_line_MHz": 0.145}, "Rh": {"Vzz_1e21_V_per_m2": -1.89, "asymmetry": 0.0}, "Pd1": {"Vzz_1e21_V_per_m2": 3.84, "asymmetry": 0.0, "isotope": "105Pd", "quadrupole_coupling_size_MHz": 61.3, "highest_NQR_line_MHz": 18.4}, "Pd2": {"Vzz_1e21_V_per_m2": -3.11, "asymmetry": 0.02, "isotope": "105Pd", "quadrupole_coupling_size_MHz": 49.6, "highest_NQR_line_MHz": 14.9}, "Sn1": {"Vzz_1e21_V_per_m2": -13.1, "asymmetry": 0.0}, "Sn2": {"Vzz_1e21_V_per_m2": -13.6, "asymmetry": 0.0}, "Sn3": {"Vzz_1e21_V_per_m2": 6.7, "asymmetry": 0.85}}}, "structure": {"cell": {"a": 4.407, "c": 11.274}, "sites": [["Ca", "2g", 0, 0.5, 0.2469], ["Rh", "1a", 0, 0, 0], ["Pd", "1b", 0.5, 0.5, 0], ["Pd", "2g", 0, 0.5, 0.6406], ["Sn", "1c", 0.5, 0.5, 0.5], ["Sn", "1d", 0, 0, 0.5], ["Sn", "2g", 0, 0.5, 0.8723]], "relaxed_in": "r²SCAN", "starting_structure": "a calculated one from the Alexandria database"}, "ground_state": {"method": "r²SCAN", "program": "our DFT code", "energy_above_hull_meV_per_atom": 33, "magnetic_order": "none"}, "notes_on_the_results": {"notes": ["The gradient at Pd1 and Pd2 is what is left of large parts that cancel. In our repeats of gradients over 0.3 × 10²¹ V/m² that passed our other checks, our DFT code's and VASP's sizes differed by over a quarter at 3 of 36 sites of Pd and 12 of 55 of Pt.", "At Rh, Pd1, Pd2, Sn1, Sn2 and Sn3, a coarser mesh of k-points may change the gradient by up to a quarter, or by 0.04 × 10²¹ V/m² where it is small.", "Where the asymmetry is near 1, Vzz's sign and axis say little."]}, "run_times": {"this_property": ["Our DFT code, r²SCAN single point with electric field gradients (10 atoms, 1,690 k-points): 31 s on 16 vCPUs (AMD EPYC).", "Our DFT code, r²SCAN single point with electric field gradients (10 atoms, 800 k-points): 44 s on 4 vCPUs (AMD EPYC).", "Together these used 11 vCPU-minutes."]}}